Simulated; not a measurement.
{"formula": "LaFe4Ge6", "space_group": "I-42m", "property": "plasma frequency and Fermi velocity", "method": {"name": "r²SCAN", "program": "The DFT code and BoltzTraP2 26.3.1", "known_error": "In our tests on 28 metals, its plasma frequencies missed the measured ones by 13% in the median and were mostly too high, most of all in the magnets Fe and FeSn, at 1.7 and 2.6 times the measured."}, "notes": ["BoltzTraP2 interpolated the bands from 704 irreducible k-points. The sums over the Fermi surface are at 300 K, without spin–orbit coupling, averaged over magnetic domains. The plasma frequency is Drude's, unscreened. All electrons are taken to have one mean free path λ, which isn't calculated. Correlations that make electrons heavier are left out.", "These are the figures of the magnetic order that is given, and can change much with that order.", "The remaining notes are on the crystal's structure and ground state.", "r²SCAN puts the magnetic metals Cr, Fe and Co too low in energy beside many of their compounds, so one that has been made can seem unstable, most of all where that element is among its competing phases.", "r²SCAN can give a metal moments that are too large, or that the real one lacks, and can choose the wrong order."], "caution": "Some of these results are doubtful; see the notes after them.", "values": {"plasma_frequency_eV": 0.5, "rms_fermi_velocity_1e5_m_per_s": 1.29, "resistivity_times_mean_free_path_1e-16_ohm_m2": 268, "lowest_plasma_frequency_eV": 0.44, "highest_plasma_frequency_eV": 0.53, "resistivity_times_mean_free_path_along_best_axis_1e-16_ohm_m2": 246, "resistivity_times_mean_free_path_along_worst_axis_1e-16_ohm_m2": 328}, "structure": {"cell": {"a": 6.37, "c": 8.716}, "sites": [["La", "2a", 0, 0, 0], ["Fe", "8i", 0.1554, 0.1554, 0.4108], ["Ge", "4c", 0, 0.5, 0], ["Ge", "8i", 0.1898, 0.1898, 0.6982]], "relaxed_in": "r²SCAN", "starting_structure": "a guess, made by putting other elements into a known structure and scaling its cell"}, "ground_state": {"method": "r²SCAN", "program": "dft", "energy_above_hull_meV_per_atom": 120, "magnetic_order": "antiferromagnetic"}, "notes_on_the_results": {"notes": ["The plasma frequency is 0.53 eV in the ab plane and 0.44 along c, with a root mean square of 0.50. On their own k-mesh, these sums have 0.092 states per eV and atom at the Fermi level.", "The resistivity times λ is 246 × 10⁻¹⁶ Ω m² in the ab plane and 328 along c, with a harmonic mean of 268.", "In this method it has few carriers, whose number rests on a slight overlap of the bands, so these figures are only rough.", "The remaining notes are on the crystal's structure and ground state.", "In its magnetic order, a distortion shifts atoms by up to 0.03 Å, which is averaged out in the structure that is given."]}, "run_times": {"this_property": ["r²SCAN single point with band energies, 8 runs (22 atoms, 256 k-points, spin-polarised): from 65 s (bands at 50 k-points) to 5.4 min (bands at 320 k-points) on 16 vCPUs, summing to 27 min.", "BoltzTraP2, band interpolation and Boltzmann transport, 4 runs (22 atoms, 16 bands): from 3 s (50 irreducible k-points) to 7 s (704 irreducible k-points) on 4 vCPUs (AMD EPYC), summing to 19 s.", "Together these used 7.2 vCPU-hours."]}}